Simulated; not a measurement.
{"formula": "Ag5PTe2Se4", "space_group": "Amm2", "property": "optical response and colour of a metal", "method": {"name": "r²SCAN+rVV10", "program": "dft", "known_error": "In our tests on 21 metals, its reflectance near 633 nm missed the measured one by 4 percentage points in the median, but by 19 to 28 in copper, TiN and AuAl₂, and in an earlier test by 38 in VN."}, "notes": ["The spectrum is that of independent particles, without local fields or spin–orbit coupling. The free electrons' damping isn't calculated, but taken as 0.1 eV. The transitions between bands are smeared by 0.1 eV, and their lifetimes, which would smooth peaks and dips, are left out.", "A reflectance is a flat surface's at normal incidence, and the colour is that of its mirror reflection in daylight. They and ε are means over polarisations. The film is free-standing and has that mean ε, and the sunlight is AM1.5G. The sphere is far smaller than the wavelength, and a value for a range is a mean over photon energy.", "r²SCAN+rVV10 puts the filled d bands of Ag too high, so any transitions from them begin too low, in a true metal by some tenths of an eV.", "The lowest plasmon is taken as the first energy at which ε₁ rises through zero with an ε₂ under 2, or under 5 if that zero is sharp. The strongest peak of energy loss can lie far higher. Over 8 eV ε₁ often grazes zero, so the plasmon can be many eV wide, and another zero could have counted. Its energy hasn't been tested against measurement."], "values": {"unscreened_plasma_energy_of_free_electrons_eV": 2.35, "least_unscreened_plasma_energy_over_polarisations_eV": 0.81, "polarisation_of_plasmon_and_onset": "along c", "lowest_plasmon_eV": 14.6, "interband_onset_eV": 0.47, "reflectance_percent": {"450 nm": 35, "550 nm": 36, "633 nm": 36, "650 nm": 36}, "permittivity_at_633_nm": {"ε1": 10, "ε2": 9.3}, "interband_ε2": {"0.5 eV": 0.7, "0.75 eV": 1.7, "1 eV": 2.4, "1.25 eV": 3.8, "1.5 eV": 5.2, "2 eV": 9.6, "3 eV": 8.8, "5 eV": 8.1}, "colour_CIELAB": {"L*": 67, "a*": 1, "b*": 2, "C*": 2}, "sunlight_absorbed_by_an_opaque_piece_percent": 66, "daylight_through_a_10_nm_film_percent": 44, "width_of_hyperbolic_range_eV": 0.52, "absorption_of_a_small_sphere_in_water_um2_per_um3": {"400 to 700 nm": 11, "700 to 1350 nm": 3.4}, "mean_interband_ε2_from_800_to_2500_nm": 2.9}, "structure": {"cell": {"a": 8.172, "b": 11.865, "c": 6.083}, "sites": [["Ag", "2a", 0, 0, 0], ["Ag", "8f", 0.283, 0.1924, 0.523], ["P", "2b", 0.5, 0, 0.0997], ["Te", "4d", 0, 0.2092, 0.8005], ["Se", "4c", 0.2719, 0, 0.2991], ["Se", "4e", 0.5, 0.1522, 0.8778]], "relaxed_in": "r²SCAN+rVV10", "starting_structure": "a calculated one from the Alexandria database"}, "ground_state": {"method": "r²SCAN+rVV10", "program": "dft", "energy_above_hull_meV_per_atom": 60, "magnetic_order": "none"}, "notes_on_the_results": {"notes": ["The free electrons' plasma energy is 2.35 eV (1.6 along a, 0.8 along b and 3.7 along c). The plasmon is given for light polarised along c, where the crystal conducts best. That polarisation's ε₁ first rises through zero at 0.94 eV, but with an ε₂ of 4.2 that is too damped to count as a plasmon. With such a loss a zero counts only if its width is under a fifth of its energy, and this one's width is 0.21 eV, which depends on the assumed damping. The lowest zero that is sharp, or has little loss, is the plasmon at 14.60 eV.", "Up to 8 eV, the mean ε₂ of the transitions between bands has local peaks of 10 at 2.1 eV, 8.8 at 3.0 eV and 6.5 at 7.4 eV. For light polarised along c, the ε₂ of the transitions between bands first reaches 1 at 0.47 eV. A clear window, in which it stays under 1 just above the plasmon, is looked for only where the plasmon lies under 5 eV.", "At 633 nm, by axis, ε is 11 + 5.4i along a, 10 + 5.9i along b and 9.5 + 17i along c. Depending on the polarisation, it reflects 32% along a, 32% along b and 45% along c, a contrast of 14 points by the unrounded values.", "Between 0.5 and 5 eV, a small sphere of it in water absorbs with its most prominent peak at 0.87 eV, where its cross-section for each volume is 7.2 μm² per μm³ and ε is −2.8 + 4.6i for the polarisation that absorbs most. By 5 eV that cross-section has risen further, to 44. The sphere's plasmon needs ε₁ near −3.5 and a small ε₂.", "From 0.3 eV, the lowest energy that is looked at, to 0.82 eV the crystal is hyperbolic: ε₁ is negative for one polarisation and positive for another, and in both larger in size than ε₂. The loss matters least at 0.44 eV, where ε is −0.33 + 2.9i along a, 8.2 + 0.97i along b and −51 + 16i along c. Its upper end is set by the negative ε₁, and just beyond it ε is −4.7 + 5.0i along c."]}, "run_times": {"this_property": ["r²SCAN+rVV10 single point with independent-particle optics (12 atoms, 240 k-points, 120-point k-mesh for the optics, 181 bands, k·p interpolation between the k-points): 55 s on 16 vCPUs (AMD EPYC)."]}}